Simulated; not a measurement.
{"formula": "Mg2InN", "space_group": "Cmcm", "property": "optical response and colour of a metal", "method": {"name": "r²SCAN", "program": "dft", "known_error": "In our tests on 21 metals, its reflectance near 633 nm missed the measured one by 4 percentage points in the median, but by 19 to 28 in copper, TiN and AuAl₂, and in an earlier test by 38 in VN."}, "notes": ["The spectrum is that of independent particles, without local fields or spin–orbit coupling. The free electrons' damping isn't calculated, but taken as 0.1 eV. The transitions between bands are smeared by 0.1 eV, and their lifetimes, which would smooth peaks and dips, are left out.", "The lowest plasmon is taken as the first energy at which ε₁ rises through zero with an ε₂ under 2, or under 5 if that zero is sharp. The strongest peak of energy loss can lie far higher."], "values": {"unscreened_plasma_energy_of_free_electrons_eV": 3.98, "least_unscreened_plasma_energy_over_polarisations_eV": 0.43, "polarisation_of_plasmon_and_onset": "along a", "lowest_plasmon_eV": 7.02, "interband_onset_eV": null, "reflectance_percent": {"450 nm": 61, "550 nm": 59, "633 nm": 59, "650 nm": 59}, "permittivity_at_633_nm": {"ε1": 7.0, "ε2": 13}, "interband_ε2": {"0.5 eV": 1.7, "0.75 eV": 7.0, "1 eV": 42, "1.25 eV": 19, "1.5 eV": 11, "2 eV": 14, "3 eV": 24, "5 eV": 2.8}, "colour_CIELAB": {"L*": 82, "a*": 0, "b*": -1, "C*": 1}, "sunlight_absorbed_by_an_opaque_piece_percent": 42, "daylight_through_a_10_nm_film_percent": 24, "width_of_hyperbolic_range_eV": 1.36, "absorption_of_a_small_sphere_in_water_um2_per_um3": {"400 to 700 nm": 15, "700 to 1350 nm": 3.3}, "mean_interband_ε2_from_800_to_2500_nm": 17}, "structure": {"cell": {"a": 3.19, "b": 19.64, "c": 4.287}, "sites": [["Mg", "4c", 0, 0.1338, 0.25], ["Mg", "4c", 0, 0.275, 0.25], ["In", "4c", 0, 0.4516, 0.25], ["N", "4c", 0, 0.703, 0.25]], "relaxed_in": "r²SCAN", "starting_structure": "a guess, made by putting other elements into another crystal's structure, and relaxing or resizing it with learned potentials"}, "ground_state": {"method": "r²SCAN", "program": "dft", "energy_above_hull_meV_per_atom": 61, "magnetic_order": "none"}, "notes_on_the_results": {"notes": ["A reflectance is a flat surface's at normal incidence, and the colour is that of its mirror reflection in daylight. They and ε are means over polarisations. The film is free-standing, and the sunlight is AM1.5G. The sphere is far smaller than the wavelength, and a value for a range is a mean over photon energy.", "The crystal is so anisotropic that the film is calculated from the whole tensor of ε, and not from its mean. The film's value is the daylight that passes through flat grains which are much wider than the wavelength, averaged over all their orientations, for unpolarised light that falls face on. A single crystal 10 nm thick would pass 15 to 31%, depending on its orientation. A film whose grains are far smaller than its thickness would pass 24%, by Bruggeman's effective medium. We haven't tested either model of the grains against a measured film, and grains of a size between them can give a value outside both.", "The free electrons' plasma energy is 3.98 eV (5.2 along a, 0.4 along b and 4.5 along c). The plasmon is given for light polarised along a, where the crystal conducts best. That polarisation's ε₁ first rises through zero at 0.67 eV, but with an ε₂ of 16 that is too damped to count as a plasmon. The lowest zero that is sharp, or has little loss, is the plasmon at 7.02 eV. By axis, the lowest plasmons are: 7.02 eV (a zero at 0.67 eV is too damped) along a, none under 8 eV along b and 7.69 eV (a zero at 0.88 eV is too damped) along c.", "Up to 8 eV, the mean ε₂ of the transitions between bands has local peaks of 45 at 1.0 eV and 24 at 3.0 eV. For light polarised along a, the ε₂ of the transitions between bands is already over 1 at 0.3 eV, the lowest energy that is looked at, so no onset is given. A clear window, in which it stays under 1 just above the plasmon, is looked for only where the plasmon lies under 5 eV.", "At 633 nm, by axis, ε is −17 + 8.5i along a, 27 + 12i along b and 11 + 20i along c. Depending on the polarisation, it reflects 81% along a, 48% along b and 48% along c, a contrast of 33 points.", "The absorption of a small sphere of it in water has no strong, clear peak between 0.5 and 5 eV, but rises to 156 μm² per μm³ by 5 eV. The sphere's plasmon needs ε₁ near −3.5 and a small ε₂.", "From 1.24 eV to 2.60 eV the crystal is hyperbolic: ε₁ is negative for one polarisation and positive for another, and in both larger in size than ε₂. The loss matters least at 1.64 eV, where ε is −26 + 13i along a, 24 + 5.6i along b and 11 + 13i along c. Its lower end is set by the negative ε₁, and just beyond it ε is −55 + 55i along a. Its upper end is set by the positive ε₁, and just beyond it ε is 26 + 27i along b. The next widest such range is from 0.30 to 0.83 eV."]}, "run_times": {"this_property": ["r²SCAN single point with independent-particle optics (8 atoms, 450 k-points, 225-point k-mesh for the optics, 81 bands, k·p interpolation between the k-points): 46 s on 4 vCPUs (AMD EPYC)."]}}